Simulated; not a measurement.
{"formula": "ScNi2In", "space_group": "Fm-3m", "property": "pair of antisites", "of": {"defect": "In and Sc on each other's sites", "charge": 0}, "method": {"name": "r²SCAN supercell, relaxed in a fixed cell", "program": "dft", "known_error": "It wasn't checked against measurement; in our tests larger cells changed it by up to 0.52 eV, and may change it by more where the two atoms aren't neighbours or leave their sites."}, "notes": ["Two nearby atoms of unlike elements, from among In, Ni and Sc, were exchanged in a supercell of 64 atoms that repeats every 10.8 Å, and all atoms were relaxed in the fixed cell."], "structure": {"cell": {"a": 6.221}, "sites": [["Sc", "4a", 0, 0, 0], ["Ni", "8c", 0.25, 0.25, 0.25], ["In", "4b", 0.5, 0.5, 0.5]], "relaxed_in": "r²SCAN", "starting_structure": "a calculated one from the Materials Project"}, "values": {"energy_to_exchange_two_nearby_atoms_eV": 1.4}, "ground_state": {"method": "r²SCAN", "program": "dft", "energy_above_hull_meV_per_atom": 7, "magnetic_order": "none"}, "notes_on_the_results": {"notes": ["The cheapest pair is In–Sc (3.11 Å), whose exchange takes 1.40 eV.", "The mean distance to the atoms that were nearest to each site goes from 2.69 to 2.62 Å with Sc on In's site (8 Ni) and from 2.69 to 2.68 Å with In on Sc's site (8 Ni).", "A learned potential (PET-OMat) gave DFT its first guesses, and found no other low minimum by pushing the atoms around this pair, leaving aside any in which it goes back. Also relaxed: In–Ni (2.69 Å), 0.61 eV higher. That comparison is only on the relaxation's coarser k-points. A further pair was relaxed only with that potential, which puts Ni–Sc (2.69 Å) higher, though it can misrank them."]}, "run_times": {"this_property": ["The learned potential PET-OMat, relaxations of a supercell with an antisite pair (64 atoms, 3 defect positions): 25 s on 16 vCPUs (AMD EPYC).", "r²SCAN relaxation in a fixed cell, 3 runs (64 atoms, 3×3×3 k-mesh): from 47 s (4 steps) to 78 s (6 steps) on 16 vCPUs (AMD EPYC), summing to 3.0 min.", "r²SCAN single point, 5 runs (64 atoms): from 79 s (3×3×3 k-mesh, spin-polarised) to 2.2 min (6×6×6 k-mesh) on 16 vCPUs (AMD EPYC), summing to 8.6 min.", "r²SCAN single point, 2 runs (4 atoms): 4 s (432 k-points) and 8 s (3,456 k-points) on 4 vCPUs (AMD EPYC).", "Together these used 3.2 vCPU-hours.", "Its runs, timed or not, include those on the perfect crystal."]}}